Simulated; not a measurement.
{"formula": "HfNb2In", "space_group": "P4/mmm", "property": "electric field gradients and quadrupole couplings", "method": {"name": "r²SCAN", "program": "dft", "known_error": "In our tests on 74 crystals, 83 quadrupole couplings of various elements lay typically 10% from the measured ones, and within 25% four times in five, though small ones can be far off."}, "notes": ["The gradients are for atoms at rest. Vzz is the tensor's principal value of largest size. A coupling is the size of eQVzz/h, for the isotope's tabulated quadrupole moment Q (Stone, IAEA, INDC(NDS)-0833, 2021).", "Spin–orbit coupling is left out, which can move the gradients at and beside Hf and In. In our tests it moved some heavy elements' by next to nothing, and Bi's in Bi₂Se₃ by over half."], "caution": "Some of these results are doubtful; see the notes after them.", "values": {"sites": {"Hf": {"Vzz_1e21_V_per_m2": -22.7, "asymmetry": 0.0, "isotope": "177Hf", "quadrupole_coupling_size_MHz": 1848, "highest_NQR_line_MHz": 396}, "Nb": {"Vzz_1e21_V_per_m2": 3.98, "asymmetry": 0.28, "isotope": "93Nb", "quadrupole_coupling_size_MHz": 30.8, "highest_NQR_line_MHz": 5.1}, "In": {"Vzz_1e21_V_per_m2": -2.45, "asymmetry": 0.0, "Vzz_axis": "along c", "isotope": "115In", "quadrupole_coupling_size_MHz": 45.7, "highest_NQR_line_MHz": 7.61}}}, "structure": {"cell": {"a": 4.106, "c": 4.643}, "sites": [["Hf", "1a", 0, 0, 0], ["Nb", "2e", 0, 0.5, 0.5], ["In", "1c", 0.5, 0.5, 0]], "relaxed_in": "r²SCAN", "starting_structure": "a calculated one from the Alexandria database"}, "ground_state": {"method": "r²SCAN", "program": "dft", "energy_above_hull_meV_per_atom": 47, "magnetic_order": "none"}, "notes_on_the_results": {"notes": ["By Löwdin's projections, In's p orbital along the axis of Vzz holds 0.92 electrons, and the two across it 0.84 each on average. These counts move charge from anions to cations, so they compare only between sites with like neighbours, and to about 0.03 electron. In our tests an imbalance of under 0.2 electron followed the gradient poorly.", "At Hf and Nb, a coarser mesh of k-points may change the gradient by up to a quarter, or by 0.04 × 10²¹ V/m² where it is small."]}, "run_times": {"this_property": ["r²SCAN single point with electric field gradients (4 atoms, 12,274 k-points): 17 s on 16 vCPUs (AMD EPYC).", "r²SCAN single point with electric field gradients (4 atoms, 4,704 k-points): 32 s on 4 vCPUs (AMD EPYC).", "r²SCAN single point (4 atoms, 2,560 k-points): 24 s on 4 vCPUs (AMD EPYC).", "Together these used 8.3 vCPU-minutes."]}}